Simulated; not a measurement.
{"fragment": "CH3NH", "formula": "CH4N", "face": "ε-TaN(10-11)", "about": "Part of a network of reactions for the thermal atomic layer deposition of TaN on itself. The slab was cut from the crystal at rev-vdW-DF2's lattice (a = 5.210, c = 2.913 Å), and is 9.2 Å thick, with its lowest 58% of atoms held and N outermost. In rev-vdW-DF2 it had the lowest surface energy of 12 endings with the film's own formula, of 4 low-index faces that aren't polar, each in its smallest cell. In rev-vdW-DF2's tests of this slab with Cl, CO and an adatom, a finer k-mesh than the energies' moved an energy of adsorption by up to 0.02 eV (0.7%), a wider cell (where the site was the same) by 0.006 eV (0.3%), and more held layers by 0.03 eV (1.1%), where the percentages are of those energies' mean size. Vibrations are taken on a rigid slab, so by the reduced mass the stretch of a bond to one of its N, other than H's, can be a quarter or more too low. The film is taken to be this form of the crystal, though it may grow in another, or be amorphous.", "method": "Plane-wave PAW DFT. rev-vdW-DF2 made the structures and vibrations, from starts that learned potentials proposed, and r²SCAN+rVV10, optB88-vdW and RPBE are single points on those structures. optB88-vdW is close kin to rev-vdW-DF2, so their agreement shows little, and RPBE has no dispersion, so it binds large fragments too weakly. A star marks what is adsorbed. Each fragment is alone in its cell on a clean face, where a film that grows is crowded and rough. Energies are electronic, with no zero-point energy unless they say so. The slab is Ta48N48, with its lowest 56 atoms held, in a cell of 1.12 nm² by 25 Å, with a dipole correction. Its k-mesh is 2×2 shifted for structures and 3×3 shifted for energies, which are extrapolated from a Gaussian smearing of 0.2 eV. Each energy had a search for lower electronic states. rev-vdW-DF2's also tested for a magnet, and the other methods have spin only where it found one. Free molecules and solids were relaxed in rev-vdW-DF2 too, in cells and meshes of their own, and each method has one cutoff for them and the slab. Atoms count as bonded within 1.22 times the sum of their covalent radii plus 0.1 Å, and hollows of different stacking aren't told apart. Wavenumbers are with the slab held still, so by the reduced mass the stretch of a bond to one of its atoms is too low, by up to about half where that atom is much the lighter.", "search": "The learned potential PET-MAD relaxed 40 starts, which were made by docking it at random sites. It then tried 16 changes to the lowest. Another learned potential relaxed 96 more starts. DFT relaxed 5 of the proposed structures.", "known_errors": ["Against 9 binding energies of H, O and small molecules on Ru, Rh and Ir, derived from measurements, the mean absolute error was 0.33 eV (29% of the mean size) in rev-vdW-DF2, 0.49 (43%) in r²SCAN+rVV10, 0.33 (29%) in optB88-vdW and 0.29 (25%) in RPBE. In rev-vdW-DF2, all of them were too strong. RPBE's error is mostly that of NH₃ and two alkanes, which it binds too weakly or not at all. In rev-vdW-DF2, 7 differences between them of over 0.2 eV (0.61 on average) were 25% off, and 100% had the right sign. So rev-vdW-DF2 missed our pass mark (0.2 eV and 25%, with differences under 50% off and 85% right in sign). Trends between faces are barely tested. No measured case had a halogen, a precursor or a large ligand, or was on Mo or a compound.", "A random 75 early fragments were searched again, about three times as hard and from another seed. In rev-vdW-DF2 that found a state over 0.1 eV lower (3% of a mean formation energy) in 6 of them, by at most 0.8 eV. The larger ones among them had had about 50 to 65 starts on PET-MAD, where later ones have 112."], "formation_energy_eV": {"reaction": "CH4(g) + NH3(g) → CH3NH* + 1.5 H2(g)", "rev-vdW-DF2": -1.01, "r²SCAN+rVV10": -1.04, "optB88-vdW": -1.11, "RPBE": -0.21, "range": "0.90 eV, 107% of their mean size (0.10 eV without RPBE)", "signs": "agree"}, "in_rev-vdW-DF2": {"bonded": "N to 2 Ta", "bonds_to_the_slab_Å": {"N5–Ta(s)": [2.13, 2.42]}, "own_bonds_Å": {"C1–H2": 1.1, "C1–H3": 1.1, "C1–H4": 1.1, "C1–N5": 1.48, "N5–H6": 1.03}, "bader_charge_e": -0.54, "bader_charges_e": {"C1": 0.31, "H2": 0.01, "H3": 0.02, "H4": -0.01, "N5": -1.23, "H6": 0.37}, "work_function_eV": {"clean": 4.28, "with_it": 3.98}, "d_band_centre_of_the_bonded_atoms_when_clean_eV": 0.88, "largest_move_of_a_slab_atom_Å": 0.15, "wavenumbers_cm-1": "117 118 153 260 283 447 794 1022 1038 1098 1329 1397 1441 1452 2899 2955 3009 3325", "poses_and_their_eV_above_it_on_the_structures_mesh": [["N to 2 Ta", 0.0], ["N to 2 Ta", 0.09], ["N to 2 Ta", 0.11]], "structure_Å": "C1 0.00 0.00 2.08; H2 0.27 0.67 2.92; H3 0.90 -0.55 1.79; H4 -0.75 -0.72 2.46; N5 -0.52 0.77 0.94; H6 -1.37 1.27 1.24; Ta(s) -1.56 -0.58 -0.78; Ta(s) 0.60 1.91 -0.49"}, "run_times": ["a search for a fragment's poses with the learned potential PET-MAD (102 atoms): 276 s on 16 vCPUs (AMD EPYC).", "relaxations with a learned potential, and not DFT (102 atoms): 14 s on one shared H100.", "rev-vdW-DF2 relaxation of a slab, 6 runs (96 to 102 atoms): 72 to 769 s each on 16 vCPUs (AMD EPYC, Intel Xeon).", "rev-vdW-DF2 single point on a slab, with a search for lower electronic states, 3 runs (96 to 102 atoms): 51 to 1,028 s each on 16 vCPUs (AMD EPYC, Intel Xeon).", "r²SCAN+rVV10 single point on a slab, with a search for lower electronic states, 2 runs (96 to 102 atoms): 514 to 531 s each on 16 vCPUs (AMD EPYC, Intel Xeon).", "optB88-vdW single point on a slab, with a search for lower electronic states, 2 runs (96 to 102 atoms): 78 to 225 s each on 16 vCPUs (AMD EPYC, Intel Xeon).", "RPBE single point on a slab, with a search for lower electronic states, 2 runs (96 to 102 atoms): 118 to 153 s each on 16 vCPUs (Intel Xeon).", "rev-vdW-DF2 force constants of an adsorbate by finite differences in the DFT code (102 atoms): 1,157 s on 16 vCPUs (Intel Xeon)."]}